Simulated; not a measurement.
{"formula": "Tl3La2UTe6", "space_group": "C2/m", "property": "relaxed structure and formation energy", "method": {"name": "r²SCAN+rVV10", "program": "dft", "known_error": "On compounds of Pa to Cm in our tests, with or without rVV10, it missed over 50 measured formation enthalpies by 0.07 to 0.08 eV per atom and 147 volumes by 2.2% on average. Its competing phases and elements may have used any of our builds. Put on one zero, their energies agreed within 0.13 meV per atom in nine of ten, but about one magnetic run in fifty ended in another state."}, "notes": ["A learned potential took the relaxation's first steps, and DFT finished it. No distortion of lower symmetry was looked for, except any that an order of spins or orbitals brings, so the crystal may be unstable against one.", "The values with spin–orbit coupling rest on a further run, with no atom moved and the spins started along c. All the others leave it out. With Pa to Cm we haven't tested the coupling's effect on the formation energy against measurement, and it can differ much between functionals and between programs.", "The hull is built from a list of measured and predicted phases of these elements, in the same method. Most of those were relaxed by a learned potential and then loosely by DFT, which in a few left the potential's cell as it was.", "In our tests the cohesive energies of Th to Cm missed by up to 1 eV per atom.", "Without spin–orbit coupling, which lowers free atoms of Tl, Pb, Bi and Po, the cohesive energy is too high.", "A label such as Tl1 counts that element's sites, in the structure's order.", "Our list of phases has no other structure of this formula, so none was compared.", "A partly filled 5f shell has several states in r²SCAN, and a calculation can end in one that is up to 0.1 eV per atom above the lowest, with another gap and another ranking of the magnetic orders.", "The moments on uranium are the spins alone, without the orbital moment, which opposes the spin and is usually as large or larger. The real moments on uranium, and their order, may be quite different, or they may vanish.", "Uranium has no stable isotope, so this crystal is radioactive.", "Its gap is called direct or indirect in the zone of the magnetic cell, which is twice as large as the crystal's primitive cell and folds its bands.", "With moments on an open 5f shell, the gap in r²SCAN+rVV10 was typically one to two thirds of HSE06's in our tests, both without spin–orbit coupling, which may narrow them.", "With spin–orbit coupling a gap in r²SCAN+rVV10 is usually too narrow, so it needn't be nearer the real one than the gap without.", "r²SCAN+rVV10 can choose the wrong magnetic order, or give one to a crystal that really has none."], "caution": "Some of these results are doubtful; see the notes after them.", "structure": {"cell": {"a": 7.96, "b": 13.787, "c": 8.483, "beta": 108.22}, "sites": [["Tl", "2a", 0, 0, 0], ["Tl", "4g", 0, 0.3323, 0], ["La", "4h", 0, 0.1665, 0.5], ["U", "2d", 0, 0.5, 0.5], ["Te", "4i", 0.247, 0, 0.7253], ["Te", "8j", 0.2387, 0.3358, 0.7237]], "relaxed_in": "r²SCAN+rVV10", "before_relaxation": {"source": "a calculated one from the Alexandria database", "space_group": "C2/m", "cell": {"a": 7.977, "b": 13.814, "c": 8.598, "beta": 108}, "sites": [["Tl", "2a", 0, 0, 0], ["Tl", "4g", 0, 0.3321, 0], ["La", "4h", 0, 0.1665, 0.5], ["U", "2d", 0, 0.5, 0.5], ["Te", "4i", 0.2487, 0, 0.7217], ["Te", "8j", 0.2359, 0.3372, 0.7198]]}}, "values": {"formation_energy_eV_per_atom": -1.159, "energy_above_hull_meV_per_atom": 1, "cohesive_energy_eV_per_atom": 4.21, "band_gap_eV": 0.82, "gap_is_direct": true, "least_direct_gap_eV": 0.82, "density_g_per_cm3": 7.12, "volume_Å3_per_atom": 36.85, "magnetic_order": "antiferromagnetic", "kind_of_order_is_decided_in_this_method": true, "net_moment_μB_per_formula_unit": 0.0, "formation_energy_with_spin_orbit_eV_per_atom": -1.112, "band_gap_with_spin_orbit_eV": 0.7, "dimensions_of_bonding": 3, "is_polar": false, "nearest_neighbours_Å": {"U–Te": 3.17, "La–Te": 3.22, "Tl–Te": 3.45}, "neighbours": {"Tl1": "6 Te (4 at 3.45 and 2 at 3.49 Å) [TlTe₆ octahedron, angles 82 to 98°]", "Tl2": "6 Te (4 at 3.45 and 2 at 3.49 Å) [TlTe₆ octahedron, angles 82 to 97°]", "La": "6 Te (2 at 3.22 and 4 at 3.23 Å) [LaTe₆ octahedron]", "U": "6 Te (4 at 3.17 and 2 at 3.18 Å) [UTe₆ octahedron]", "Te1": "1 U at 3.18 Å, 2 La at 3.23 Å and 3 Tl (2 at 3.45 and 1 at 3.49 Å)", "Te2": "1 U at 3.17 Å, 2 La at 3.22 and 3.23 Å and 3 Tl (2 at 3.45 and 1 at 3.49 Å)"}, "lowest_mixture_of_other_formulas": [{"formula": "TlLaTe2", "space_group": "R-3m", "share_of_atoms": 0.667, "formation_energy_eV_per_atom": -1.321, "structure_is_by_analogy": true}, {"formula": "TlUTe2", "space_group": "R-3m", "share_of_atoms": 0.333, "formation_energy_eV_per_atom": -0.839, "structure_is_from": "OQMD"}], "energy_above_that_mixture_meV_per_atom": 1}, "notes_on_the_results": {"notes": ["Through its 6 Te, each Tl shares edges with 6 Tl, 4 La and 2 U, and corners with 4 La and 2 U. Through its 6 Te, La shares edges with 6 Tl, 3 La and 3 U, and corners with 6 Tl. Through its 6 Te, U shares edges with 6 Tl and 6 La, and corners with 6 Tl.", "The formation energy is relative to hcp Tl, double hcp La, α-U and trigonal Te.", "Spin–orbit coupling changes the gap by at most a third, and on average narrows the direct gaps by under a third of the least one, so the bands are taken not to be inverted by it. Its band edges weren't searched for again with spin–orbit coupling, so its gap with that may be too wide."]}, "run_times": {"relaxation_and_ground_state": ["The learned potential PET-OMat, first guess at the structure, which DFT may not use (12 atoms): 7 s on 4 vCPUs (Intel Xeon).", "r²SCAN+rVV10 single point, 4 runs (12 atoms, spin-polarised): from 1.9 min (30 k-points, light settings) to 4.1 min (3×3×3 k-mesh) on 4 vCPUs (Intel Xeon), summing to 11 min.", "r²SCAN+rVV10 single point, 6 runs (spin-polarised): from 29 s (12 atoms, 36 k-points, light settings) to 2.8 min (24 atoms, 15 k-points, light settings) on 16 vCPUs (Intel Xeon), summing to 8.4 min.", "r²SCAN+rVV10 relaxation, 3 runs (12 atoms, spin-polarised): from 3.0 min (100 k-points, 2 steps) to 4.2 min (45 k-points, 7 steps) on 16 vCPUs (Intel Xeon), summing to 11 min.", "r²SCAN+rVV10 relaxation (24 atoms, 48 k-points, spin-polarised, 3 steps): 25 min on 32 vCPUs (Intel Xeon).", "r²SCAN+rVV10 single point (12 atoms, 30 k-points, light settings): 21 s on 4 vCPUs (Intel Xeon).", "r²SCAN+rVV10 single point, 2 runs (24 atoms, 18 k-points, spin-polarised, light settings): 50 s each on 16 vCPUs (Intel Xeon).", "r²SCAN+rVV10 relaxation, with its SCF unconverged (24 atoms, 48 k-points, spin-polarised): 12 min on 16 vCPUs (Intel Xeon).", "r²SCAN+rVV10 single point with band energies, 3 runs (24 atoms, spin-polarised): from 5.8 min (18 k-points, bands at 12 k-points) to 11 min (48 k-points, bands at 81 k-points) on 16 vCPUs (Intel Xeon), summing to 25 min.", "r²SCAN+rVV10+SOC single point with band energies (24 atoms, 18 k-points, bands at 12 k-points): 5.8 min on 16 vCPUs (Intel Xeon).", "Together these used 31 vCPU-hours."]}}